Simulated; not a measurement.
{"formula": "BaAu2SnTe4", "space_group": "I222", "property": "Mössbauer parameters", "of": {"nucleus": "197Au"}, "method": {"name": "r²SCAN+rVV10", "program": "dft", "known_error": "Those of linear gold(I) were 11 to 38% too small, and those of square-planar gold(III) up to 1.9 mm/s off, most of all where the measured one is near zero."}, "notes": ["Spin–orbit coupling is left out, which can move the gradients at and beside Au, Sn and Te. In our tests it moved some heavy elements' by next to nothing, and Bi's in Bi₂Se₃ by over half.", "The remaining notes are on the crystal's structure and ground state.", "The ground state's two gaps alone don't show whether spin–orbit coupling has inverted the bands.", "Without spin–orbit coupling, a narrow gap in r²SCAN+rVV10 of a compound of Sb, Te, Hg or Tl can be too wide as well as too narrow."], "structure": {"cell": {"a": 7.363, "b": 8.464, "c": 8.786}, "sites": [["Ba", "2a", 0, 0, 0], ["Au", "4j", 0, 0.5, 0.167], ["Sn", "2c", 0, 0, 0.5], ["Te", "8k", 0.2199, 0.1892, 0.3184]], "relaxed_in": "r²SCAN+rVV10", "starting_structure": "a calculated one from the Alexandria database"}, "values": {"sites": {"Au": {"isomer_shift_mm_per_s": null, "quadrupole_splitting_mm_per_s": -3.95, "Vzz_1e21_V_per_m2": -37.1, "asymmetry": 0.17, "Vzz_axis": "towards a neighbouring Te"}}}, "ground_state": {"method": "r²SCAN+rVV10", "program": "dft", "energy_above_hull_meV_per_atom": 37, "magnetic_order": "none"}, "notes_on_the_results": {"notes": ["The parameters are for atoms at rest. Velocities are for the γ ray of 77.3 keV. The splitting has the sign of eQVzz, for the ground level's tabulated quadrupole moment Q of +547 mb (Stone, IAEA, INDC(NDS)-0833, 2021).", "At Au the isomer shift comes out as +1.95 mm/s.", "By Löwdin's projections in the DFT code, Au's d orbitals hold 9.77 electrons, and dxy + dx²−y² − (dxz + dyz)/2 − dz² is +0.14, with z along the axis of Vzz. These counts move charge from anions to cations, so they compare only between sites with like neighbours, and to about 0.03 electron. A positive imbalance makes Vzz more positive, but uneven p orbitals, which aren't counted, often outweigh it.", "The isomer shift is against a source in Pt, from the density at the nucleus by a straight line that is fitted to the measured shifts of 12 sites. It misses those by nearly a fifth of their range, so the shift isn't given as a value."]}, "run_times": {"this_property": ["r²SCAN+rVV10 single point with electric field gradients (8 atoms, 7×7×7 k-mesh): 52 s on 4 vCPUs (Intel Xeon).", "r²SCAN+rVV10 single point (8 atoms, 7×7×7 k-mesh): 23 s on 16 vCPUs (AMD EPYC).", "Together these used 9.6 vCPU-minutes."]}}